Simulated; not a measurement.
{"formula": "La3ScO6", "space_group": "Cmc2_1", "property": "vacancy", "of": {"defect": "Sc vacancy", "charge": 0}, "method": {"name": "r²SCAN supercell, relaxed in a fixed cell", "program": "dft", "known_error": "In 25 pure metals the vacancy's energy was 0.3 eV from the measured one on average and up to 1.1 eV off, and five vacancies other than O's in compounds with a gap were 0.2 to 1.1 eV too low; no alloy or metallic compound was checked, and of magnetic compounds only two oxides, whose O vacancies were 0.3 and 0.9 eV too high."}, "notes": ["It is in a supercell of 80 atoms that repeats every 11.1 Å.", "In the compound the chemical potential of Sc is at most its element's, and wherever it is lower, the vacancy costs less by as much.", "Only the neutral defect was calculated, though in a crystal with a gap a charged one may cost less.", "The remaining notes are on the crystal's structure and ground state.", "The gap in r²SCAN is typically 20 to 30% too narrow, by our tests."], "caution": "Some of these results are doubtful; see the notes after them.", "values": {"formation_energy_with_its_atom_put_in_its_element_eV": 11.14, "the_same_with_no_atom_moved_eV": 13.31, "element_as": "hcp Sc (space group P6_3/mmc, ferromagnetic in r²SCAN, unlike the real metal; the moments lower that metal by about 40 meV per Sc atom)", "change_of_net_moment_muB": 1.0}, "structure": {"cell": {"a": 9.439, "b": 11.848, "c": 5.83}, "sites": [["La", "4a", 0, 0.1046, 0], ["La", "8b", 0.1948, 0.393, 0.0387], ["Sc", "4a", 0, 0.3117, 0.5695], ["O", "4a", 0, 0.284, 0.2276], ["O", "4a", 0, 0.4599, 0.7304], ["O", "8b", 0.1539, 0.239, 0.7431], ["O", "8b", 0.1598, 0.0124, 0.2714]], "relaxed_in": "r²SCAN", "starting_structure": "a calculated one from the Alexandria database"}, "ground_state": {"method": "r²SCAN", "program": "dft", "energy_above_hull_meV_per_atom": 62, "magnetic_order": "none"}, "notes_on_the_results": {"notes": ["Those differ slightly, which adds to the error of any difference between the runs, and can by itself fail a check.", "Relaxing moves the nearest atoms: 4 O by between 0.69 Å inwards and 0.95 Å outwards. The distances that shorten by 0.4 Å or more, to under 3.6 Å, are 1 O–Sc from 3.35 to 2.22 Å, 1 O–O from 2.90 to 1.33 Å and 2 La–O from 4.14 to 3.53 Å.", "The crystal's gap in r²SCAN is 4.37 eV, and the vacancy leaves 1.0 electrons in it, about 0.3 eV above the valence band, and 1.0 empty states in it, about 1.2 eV above the valence band. Further filled levels lie up to about 0.2 eV above the valence band.", "Many real oxides, nitrides and halides trap a hole on one or two anions beside a cation's vacancy, and a functional without exact exchange tends to spread it. So such a vacancy's empty levels may lie much deeper in the gap, and nothing here shows that it is a shallow acceptor.", "A learned potential (PET-OMat) gave DFT its first guess. It also pushed the atoms around this vacancy to look for other minima, and the lowest that it reached in that way led DFT to the form that counts. Such a search can miss a still lower one. Seven further starting structures for DFT had a new bond between two of the vacancy's anions, or one anion moved into the empty site. Those gave no clearly lower form. Also relaxed: the same site from a starting structure with bonded anions, 0.03 eV higher (its largest move is O's 1.95 Å and its shortest new contact is O–O at 1.33 Å); the same site from a starting structure with an anion in the empty site, 0.19 eV higher (its largest move is O's 1.65 Å, its shortest new contact is O–O at 1.33 Å and its highest filled level lies about 0.4 eV above the valence band); the same site from a starting structure with bonded anions, 0.22 eV higher (its largest move is O's 1.34 Å and its shortest new contact is O–O at 1.33 Å); the same site from a starting structure with an anion in the empty site, 0.28 eV higher; the same site from a starting structure with bonded anions, 0.73 eV higher; the same site from the undistorted crystal, 1.30 eV higher.", "The remaining notes are on the crystal's structure and ground state.", "Another structure of this formula, one from the Materials Project in space group R-3, lies 18 meV per atom below the crystal."]}, "run_times": {"this_property": ["The learned potential PET-OMat, relaxations of a supercell with a vacancy (79 atoms, 1 defect position): 81 s on 16 vCPUs (AMD EPYC).", "r²SCAN relaxation in a fixed cell, 19 runs (6 k-points): from 44 s (80 atoms, 6 steps) to 5.5 min (79 atoms, spin-polarised, 11 steps) on 16 vCPUs, summing to 41 min.", "r²SCAN single point, 21 runs (79 atoms, spin-polarised): from 32 s (6 k-points) to 3.2 min (16 k-points) on 16 vCPUs, summing to 28 min.", "r²SCAN single point, 2 runs (20 atoms): 28 s (24 k-points) and 45 s (64 k-points) on 4 vCPUs (Intel Xeon).", "r²SCAN single point (79 atoms, 6 k-points, spin-polarised): 6.1 min on 16 vCPUs (Intel Xeon).", "Together these used 21 vCPU-hours.", "Its runs, timed or not, include those on the perfect crystal, but not any shared ones behind its element's energy."]}}